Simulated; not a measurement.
{"formula": "ScZr4Se8", "space_group": "R-3m", "property": "relaxed structure and formation energy", "method": {"name": "r²SCAN", "program": "dft", "known_error": "On compounds other than oxides and halides in our tests, it missed measured formation enthalpies by 0.06 eV per atom and volumes by 1.6% on average. Its competing phases and elements may have used any of our builds. Put on one zero, their energies agreed within 0.13 meV per atom in nine of ten, but about one magnetic run in fifty ended in another state."}, "notes": ["A learned potential took the relaxation's first steps, and DFT finished it. No distortion of lower symmetry was looked for, except any that an order of spins or orbitals brings, so the crystal may be unstable against one.", "The hull is built from a list of measured and predicted phases of these elements, in the same method. Most of those were relaxed by a learned potential and then loosely by DFT, which in a few left the potential's cell as it was.", "In our tests the cohesive energies of 22 transition metals missed by 0.4 eV per atom on average, and a compound carries its elements' errors in proportion.", "The states at the Fermi level are averaged over about 0.1 eV.", "A label such as Zr1 counts that element's sites, in the structure's order.", "Our list of phases has no other structure of this formula, so none was compared."], "values": {"formation_energy_eV_per_atom": -1.659, "energy_above_hull_meV_per_atom": 2, "cohesive_energy_eV_per_atom": 5.27, "band_gap_eV": 0.0, "states_at_fermi_level_per_eV_per_atom": 0.38, "unenhanced_sommerfeld_coefficient_mJ_per_K2_per_mol_of_atoms": 0.9, "density_g_per_cm3": 5.51, "volume_Å3_per_atom": 24.17, "magnetic_order": "none", "dimensions_of_bonding": 3, "is_polar": false, "nearest_neighbours_Å": {"Zr–Se": 2.68, "Sc–Se": 2.69}, "neighbours": {"Sc": "6 Se at 2.69 Å [ScSe₆ octahedron]", "Zr1": "6 Se at 2.71 Å [ZrSe₆ octahedron, angles 87 to 93°]", "Zr2": "6 Se (2 at 2.68 and 4 at 2.73 Å) [ZrSe₆ octahedron]", "Se1": "3 Zr at 2.68 Å", "Se2": "1 Sc at 2.69 Å and 3 Zr (1 at 2.71 and 2 at 2.73 Å)"}, "shortest_distances_of_other_pairs_Å": {"Zr–Zr": 3.77, "Sc–Zr": 3.87}, "lowest_mixture_of_other_formulas": [{"formula": "Zr2Se3", "space_group": "Cc", "share_of_atoms": 0.577, "formation_energy_eV_per_atom": -1.59, "structure_is_by_analogy": true}, {"formula": "ZrSe2", "space_group": "P-3m1", "share_of_atoms": 0.231, "formation_energy_eV_per_atom": -1.577, "structure_is_from": "the Materials Project"}, {"formula": "Sc2Se3", "space_group": "Fddd", "share_of_atoms": 0.192, "formation_energy_eV_per_atom": -1.97, "structure_is_from": "the Materials Project"}], "energy_above_that_mixture_meV_per_atom": 2}, "structure": {"cell": {"a": 7.531, "c": 19.188}, "sites": [["Sc", "3a", 0, 0, 0], ["Zr", "3b", 0, 0, 0.5], ["Zr", "9d", 0.5, 0, 0.5], ["Se", "6c", 0, 0, 0.2485], ["Se", "18h", 0.1648, 0.8352, 0.5856]], "relaxed_in": "r²SCAN", "before_relaxation": {"source": "a calculated one from the Alexandria database", "space_group": "R-3m", "cell": {"a": 7.524, "c": 19.328}, "sites": [["Sc", "3a", 0, 0, 0], ["Zr", "3b", 0, 0, 0.5], ["Zr", "9d", 0.5, 0, 0.5], ["Se", "6c", 0, 0, 0.2494], ["Se", "18h", 0.164, 0.836, 0.5864]]}}, "notes_on_the_results": {"notes": ["Through its 6 Se, Sc shares edges with 6 Zr, and corners with 6 Zr. Through its 6 Se, Zr1 shares edges with 6 Zr, and corners with 6 Sc. Through its 6 Se, Zr2 shares edges with 2 Sc and 6 Zr.", "The formation energy is relative to hcp Sc (ferromagnetic in r²SCAN, unlike the real metal; the moments lower that metal by about 40 meV per Sc atom), ω-Zr (lower in r²SCAN than its usual form) and trigonal Se.", "The relaxed crystal is itself among the listed phases, one from Alexandria.", "No lower state came from starting with parallel or opposed spins."]}, "run_times": {"relaxation_and_ground_state": ["The learned potential PET-MAD, first guess at the structure, which DFT may not use (13 atoms): 14 s on 4 vCPUs (AMD EPYC).", "r²SCAN single point, 7 runs (13 atoms): from 10 s (5×5×5 k-mesh, light settings) to 21 s (5×5×5 k-mesh, spin-polarised, light settings) on 4 vCPUs (AMD EPYC), summing to 1.7 min.", "r²SCAN single point, 5 runs: from 9 s (13 atoms, 7×7×7 k-mesh) to 17 s (26 atoms, 64 k-points, spin-polarised, light settings) on 16 vCPUs (AMD EPYC), summing to 63 s.", "r²SCAN relaxation (13 atoms, 5×5×5 k-mesh, 5 steps): 10 s on 16 vCPUs (AMD EPYC).", "r²SCAN single point with band energies (13 atoms, 162 k-points, bands at 101 k-points): 15 s on 16 vCPUs (AMD EPYC).", "Together these used 31 vCPU-minutes."]}}